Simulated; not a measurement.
{"formula": "TiOBr", "space_group": "Pmmn", "property": "refractive index and optical absorption", "method": {"name": "r²SCAN+U+rVV10 by independent particles, moved to HSE06's gap, without excitons, local fields, phonons or spin–orbit coupling", "program": "dft", "known_error": "We have no test on magnets, and in our tests on 54 other crystals with direct gaps over 1.2 eV, it missed the refractive index measured below the gap by 3% on average."}, "notes": ["In a magnet one shift for all transitions is crude, and those within an ion's own shell, which colour many such crystals, are missing. Local fields would lower the index and the absorption most for light polarised perpendicular to its layers. In our tests on four layered semiconductors, that index less the one within the layers was 0.2 to 0.6 too high, so a large birefringence may be half the real one, and a small one many times too small or of the wrong sign.", "HSE06 can hold up moments and open a false gap in a compound that is really a metal, as many with one d electron or a mixed valence are.", "The onsets share the error of HSE06's gap. In our tests on seven magnetic oxides of Ti or V, HSE06's gap was 0.9 to 2.2 eV wider than the measured one.", "The remaining notes are on the crystal's structure and ground state.", "r²SCAN+U+rVV10 can choose the wrong magnetic order, or give one to a crystal that really has none.", "A U can give moments to a compound with one d electron that really has none, as it does the metal SrVO₃, and VO₂, whose ions really pair."], "caution": "Some of these results are doubtful; see the notes after them.", "structure": {"origin_choice": 2, "cell": {"a": 3.522, "b": 3.777, "c": 8.504}, "sites": [["Ti", "2a", 0.25, 0.25, 0.1107], ["O", "2b", 0.25, 0.75, 0.0495], ["Br", "2b", 0.25, 0.75, 0.6705]], "relaxed_in": "r²SCAN+U+rVV10 (U = 1.4 eV on Ti)", "starting_structure": "a measured one from the Crystallography Open Database"}, "values": {"refractive_index_at_long_wavelengths": 2.05, "electronic_permittivity": 4.19, "refractive_index_at_589_nm": 2.12, "refractive_index_at_589_nm_by_polarisation": {"along a": 2.15, "along b": 2.11, "along c": 2.1}, "birefringence_at_long_wavelengths": 0.047, "birefringence_at_589_nm": 0.044, "abbe_number": null, "onset_of_direct_absorption_at_1_per_μm_eV": 2.99, "onset_above_band_gap_eV": 0.79, "onset_of_direct_absorption_at_10_per_μm_eV": 4.6, "direct_absorption_at_589_nm_per_μm": 0, "efficiency_of_an_ideal_solar_cell_0.5_μm_thick_by_direct_absorption_percent": 4.6}, "measured": ["The measured optical gap is about 2 eV, between 4 and 300 K, by optical transmittance, on a single crystal, taken here to be of the form with space group Pmmn (Rückamp, thesis, 2006).", "A measured optical gap includes the effect of vibrations, which usually narrow it, by as much as 1 eV in the widest gaps. The exciton's binding lowers it too, and only some calculations include that. It can lie above a calculated one where the gap is indirect or forbidden, or where it is read from a Tauc plot, which depends on the kind of transition that is assumed."], "ground_state": {"method": "r²SCAN+U+rVV10", "program": "dft", "energy_above_hull_meV_per_atom": 0, "magnetic_order": "antiferromagnetic"}, "notes_on_the_results": {"notes": ["Every transition is moved up by 0.91 eV, which makes the least direct gap 2.32 eV, as in HSE06. The band gap in HSE06 is 2.20 eV, and without phonons nothing is absorbed between the two.", "The transition across r²SCAN+U+rVV10's least direct gap is forbidden or nearly so: its Kane energy 2|p|²/m is under 0.01 eV. No transition at that point up to 3.0 eV higher has a mean Kane energy of 1 eV.", "Direct absorption that is under 1 per μm, but can still matter in a thick piece, begins at the least direct gap of 2.32 eV.", "Some polarisation reaches 1 per μm at 2.93 eV, and at 3.19 eV all of them do, a spread of 0.26 eV. By axis, it is first reached at 3.10 eV along a, 2.93 eV along b and 2.98 eV along c.", "Up to 9 eV, the mean ε₂, smoothed by 0.1 eV, has peaks of 0.76 at 3.2 eV and 6.5 at 7.3 eV.", "The mean index rises by 0.0656 from 656 to 486 nm, for an Abbe number of 17.1, which doesn't count, since the crystal absorbs at or near those wavelengths.", "Sunlight (AM1.5G) offers 10.6 mA/cm² above the band gap of 2.20 eV, of which a film 500 nm thick on a mirror, with no reflection at its front, absorbs 2.7 by direct transitions. With only the radiative loss of a perfect absorber with that gap, a film's efficiency would be 4.6%.", "The order of its spins splits polarisations that the given structure makes alike, so the spread of the onsets is unsure, and the birefringence may owe something to that order.", "The remaining notes are on the crystal's structure and ground state.", "The crystal's relaxation began in space group P2_1/m with 12 atoms in the primitive cell, and ended within 0.03 Å of the higher symmetry of space group Pmmn."]}, "run_times": {"this_property": ["HSE06 single point with band energies (12 atoms, 32 k-points, bands at 2 k-points, spin-polarised): 44 s on 16 vCPUs (AMD EPYC).", "r²SCAN+U+rVV10 single point with independent-particle optics, 2 runs (12 atoms, 168 k-points, spin-polarised): 44 s (1 k-point for the optics, 37 empty bands) and 15 min (65 empty bands, k·p interpolation between the k-points) on 16 vCPUs (AMD EPYC).", "Together these used 4.3 vCPU-hours."]}}